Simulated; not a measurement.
{"formula": "Pd2PtAu2", "space_group": "C2/m", "property": "Bader charges", "method": {"name": "r²SCAN, with Bader's analysis of the density", "program": "our DFT code", "known_error": "In our tests on over 100 crystals, our DFT code's and VASP's mean charges of an element differed by 0.01 e in the median, and by about 0.3 e at most, in perchlorates, where our DFT code's match a calculation with all the electrons."}, "notes": ["A Bader charge is not an oxidation state: in a salt it's usually smaller, and in an alloy it also counts how the atoms share the space.", "Our own script averages the atoms' charges, and gives any maximum of the density on a bond between two like atoms of a non-metal or metalloid to those atoms.", "Electrons between the atoms, as in an electride, count as an atom's unless the density has a maximum there.", "The values leave out spin–orbit coupling."], "caution": "The crystal's structure or ground state is in some doubt; see the notes after the results.", "structure": {"cell": {"a": 7.423, "b": 4.76, "c": 4.885, "beta": 110.58}, "sites": [["Pd", "4i", 0.3985, 0, 0.193], ["Pt", "2a", 0, 0, 0], ["Au", "4i", 0.201, 0, 0.6022]], "relaxed_in": "r²SCAN", "starting_structure": "a calculated one from the Alexandria database"}, "values": {"mean_charges_e": {"Pd": 0.11, "Pt": -0.13, "Au": -0.05}, "mean_basin_volumes_Å3": {"Pd": 14.9, "Pt": 17.2, "Au": 16.9}}, "ground_state": {"method": "r²SCAN", "program": "our DFT code", "energy_above_hull_meV_per_atom": 96, "magnetic_order": "ferromagnetic", "kind_of_order_is_decided_in_this_method": false}, "notes_on_the_results": {"notes": ["The remaining notes are on the crystal's structure and ground state.", "The magnetic order is undecided, since the lowest states are too close to rank with confidence. DFT often gives a metal weak moments that the real one lacks, so this one's may not be real.", "The moments vanish in a run with spin–orbit coupling, so the magnetic order that is given may exist only without it."]}, "run_times": {"this_property": ["Our DFT code, r²SCAN single point with Bader charges (5 atoms, 1,089 k-points, spin-polarised): 59 s on 16 vCPUs (Intel Xeon)."]}}